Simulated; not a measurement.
{"formula": "RbPSe6", "space_group": "Pca2_1", "property": "surface energy and band edges", "of": {"face": "(0 1 0)", "termination": "Se, with Se at 0.76 Å and 2 Se at 1.21 Å beneath it as cut"}, "method": {"name": "r²SCAN+rVV10 on a slab, with HSE06 for the band edges that are marked so", "program": "dft", "known_error": "In our tests on ten faces, ionisation energies were on average 0.4 eV off in HSE06 and 0.8 in r²SCAN, and up to 1.1 and 1.7 too low (MgO), and seven faces' affinities 0.3 and 0.4 eV off on average, and up to 0.9 and 1.2; the surface energy is untested."}, "notes": ["The cut breaks 5.9 Rb–Se (3.73 to 3.82 Å) bonds per nm², for the two new faces together.", "The slab is bare and stoichiometric. A learned potential (PET-OMat) chose its cut and starting positions, from which r²SCAN+rVV10 relaxed it, with its middle held. A reconstruction may have been missed.", "The remaining notes are on the crystal's structure and ground state.", "The gap in r²SCAN+rVV10 is typically 20 to 30% too narrow, by our tests."], "structure": {"cell": {"a": 11.792, "b": 6.852, "c": 11.414}, "sites": [["Rb", "4a", 0.1317, 0.185, 0], ["P", "4a", 0.1659, 0.7714, 0.3091], ["Se", "4a", 0.0833, 0.6735, 0.1348], ["Se", "4a", 0.1051, 0.2559, 0.6889], ["Se", "4a", 0.1246, 0.0749, 0.3384], ["Se", "4a", 0.1297, 0.9327, 0.6098], ["Se", "4a", 0.1354, 0.5629, 0.4477], ["Se", "4a", 0.1456, 0.7352, 0.7798]], "relaxed_in": "r²SCAN+rVV10", "starting_structure": "a measured one from the Crystallography Open Database", "slab": {"atoms": 96, "thickness_A": 20.6, "surface_cell": {"a": 11.41, "b": 11.79, "gamma": 90.0}}}, "values": {"surface_energy_J_per_m2": 0.17, "ionisation_energy_eV": 5.8, "electron_affinity_eV": 3.69, "ionisation_energy_hse06_eV": 6.09, "electron_affinity_hse06_eV": 3.41, "gap_at_face_eV": 2.11, "tensile_surface_stress_averaged_over_directions_N_per_m": -0.1, "outer_atoms_move_out_from_slab_middle_A": {"Se": -0.07}}, "ground_state": {"method": "r²SCAN+rVV10", "program": "dft", "energy_above_hull_meV_per_atom": 0, "magnetic_order": "none"}, "run_times": {"this_property": ["The learned potential PET-OMat, first guess at the structure, which DFT may not use (32 atoms): 11 s on 4 vCPUs (AMD EPYC).", "The learned potential PET-OMat, screening and relaxations of candidate slabs, 6 runs: from 84 s (at most 128 atoms, 1 face) to 11 min (at most 128 atoms, 13 faces) on 16 vCPUs, summing to 24 min.", "r²SCAN+rVV10 relaxation in a fixed cell, 4 runs (4 k-points, cell with vacuum): from 84 s (64 atoms, 11 steps) to 3.7 min (96 atoms, 7 steps) on 16 vCPUs, summing to 9.6 min.", "r²SCAN+rVV10 single point, 22 runs: from 12 s (32 atoms, 18 k-points) to 16 min (160 atoms, 20 k-points, cell with vacuum) on 16 vCPUs, summing to 62 min.", "r²SCAN+rVV10 single point (32 atoms, 16 k-points): 90 s on 4 vCPUs (Intel Xeon).", "r²SCAN+rVV10 single point with band energies, 2 runs (96 atoms, bands at 12 k-points, cell with vacuum): 3.0 min (9 k-points) and 3.8 min (4 k-points) on 16 vCPUs (AMD EPYC).", "r²SCAN+rVV10 single point with band energies, 2 runs (32 atoms, 12 k-points, bands at 1 k-point): 53 to 62 s each on 4 vCPUs (Intel Xeon).", "HSE06 single point with band energies (32 atoms, 8 k-points, bands at 4 k-points): 2.5 min on 32 vCPUs (Intel Xeon).", "HSE06 single point, 2 runs (64 atoms, 4 k-points, cell with vacuum): 8.0 to 13 min each on 16 vCPUs (Intel Xeon).", "Together these used 35 vCPU-hours.", "These runs were for 7 cuts of its faces together."]}}